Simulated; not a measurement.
{"material": "amorphous SiO₂/largely crystalline HfO₂ with an oxide layer of 75% Li and 25% W", "family": "dipole layers between amorphous silica and largely crystalline hafnia", "design": {"dopant": "Li", "codopant": "W", "share": 25}, "added_cations_1e14_per_cm2": {"Li": 5.44, "W": 1.81}, "method": "Learned potentials made this structure. NEP89 quenched the two films, and PET-MAD relaxed them, and then, with every mass set to 25 u, melted the middle of the stack at 5000 K, held it at 3200 K for 4.5 ps, cooled it to 1400 K in 9 ps and then to 100 K, and relaxed it. r²SCAN at 500 eV (PAW, Γ point, dipole correction) then relaxed it for up to 12 steps, towards 0.12 eV/Å. Atoms tagged 0 stayed where the potentials put them, and those tagged 2 moved as one body. The undoped stacks' and crystalline oxides' values were calculated beforehand in the DFT code, with the same PAW files. A threshold shift is the vacuum step of a blank, which is the same stack with a layer of HfO₂, less this stack's.", "check_against_measurements": "This method missed its check: for six elements, differences between mean shifts were 0.32 V off, where 0.25 was allowed and predicting no change gives 0.44. That supports a large change's direction, and not its size. The other quantities are unchecked. No measured shift was compared for Li. No measured shift was compared for W.", "limits": "There is no silicon channel, gate metal or fixed charge, and the layer was put at the interface by hand. The potentials have no explicit long-range electrostatics. PET-MAD's energies favour large dipoles more than r²SCAN's do, so it probably exaggerates differences between layers. The slab's free faces can set its gap. The melt's height is fixed by an assumed volume for each oxide, which the added thickness mostly repeats.", "note": "This is one small glass. Its step scatters from glass to glass by 0.6 to 1.2 V, depending on the layer, so only the mean of many is a prediction. A state's shares are as the DFT code divides it among the atoms, and another division would give other shares.", "zero_of_the_shifts": "The blank only adds HfO₂ to HfO₂, which should shift nothing, yet its vacuum step lies 0.26 ± 0.05 V from that of the stack with no layer, for an unknown cause. So the zero of these shifts is unsure by about that much, and those from the blank were mostly more negative than the measured ones.", "threshold_shift_of_all_cells_V": {"mean": -0.741, "standard_error": 0.079, "cells": 127, "mean_from_the_stack_with_no_layer": -0.474}, "r2SCAN": {"vacuum_step_hafnia_less_silica_eV": -1.567, "slab_gap_eV": 2.623, "highest_filled_state_shares": {"O": 0.96, "Si": 0.04, "Hf": 0.0, "Li": 0.0, "W": 0.0}, "lowest_empty_state_shares": {"O": 0.38, "Si": 0.02, "Hf": 0.03, "Li": 0.0, "W": 0.58}, "threshold_shift_V": 0.683, "largest_force_left_eV_per_angstrom": 0.095, "dopants": {"Li": {"effective_coordination_number": 2.99, "oxygen_bond_angstrom": 1.967, "share_of_its_oxygens_on_Si": 0.25, "share_of_its_oxygens_on_Hf": 0.7}, "W": {"effective_coordination_number": 4.26, "oxygen_bond_angstrom": 1.815, "share_of_its_oxygens_on_Si": 0.22, "share_of_its_oxygens_on_Hf": 0.44}}, "Si_O_Si_bridges": 44, "oxygens_on_one_Si": 8, "O_O_bonds": 0}, "structure_from_the_learned_potentials": {"cell_angstrom": [10.5, 10.5, 28.0], "elements": "O Si O O O O Si O O O Si O O Si O O Si Si Si O O Si O O O Si Si O Si O O O Si O O Si Si O O Si O Si O Si O O O O Si Si O O Si O O Si O O Si O O O O O O O Si O O O Si O O O Hf O O O O O Hf O O Hf O O Hf O O O Hf O O O Hf O O O Hf O Hf O O O O O O O O O O O Hf O O Hf Hf Hf O O Hf O O Hf Hf Hf Hf Hf Hf Hf O O O Hf Hf Hf O O O O O O Hf O O Li Li W O Li O Li W O O O O Li O O Li", "tags": "01001000101100110111010010110011010010011000100000010010000101110110111111221222111211221221211221211122211212222211212222212122211111112111121211111111111111111", "positions_angstrom": [[7.891, 5.193, 6.238], [9.006, 10.433, 9.796], [6.822, 0.282, 7.968], [1.609, 0.13, 7.918], [1.895, 1.705, 10.181], [0.536, 1.276, 5.797], [8.693, 3.921, 6.902], [8.406, 7.182, 7.939], [4.002, 9.045, 12.078], [0.491, 7.145, 7.832], [8.746, 4.89, 9.95], [8.001, 1.404, 9.648], [2.058, 3.404, 5.288], [9.74, 7.282, 8.878], [9.735, 6.188, 10.036], [7.299, 9.206, 9.729], [4.563, 2.6, 8.177], [4.001, 7.587, 11.396], [2.262, 5.113, 11.448], [7.285, 5.54, 10.253], [5.439, 8.671, 7.671], [7.862, 0.14, 12.6], [3.94, 5.146, 5.149], [1.858, 6.798, 5.559], [2.248, 5.384, 9.819], [4.308, 0.776, 5.848], [5.787, 5.505, 10.846], [8.367, 9.577, 13.782], [6.03, 9.64, 8.822], [7.02, 7.79, 5.765], [6.304, 10.301, 12.195], [3.997, 1.198, 11.805], [7.302, 1.797, 8.234], [9.737, 8.851, 9.449], [4.41, 7.724, 5.404], [0.564, 7.515, 6.235], [8.32, 9.917, 15.386], [9.622, 7.086, 5.607], [4.414, 2.258, 5.099], [3.199, 2.296, 10.912], [8.952, 10.383, 11.448], [1.221, 1.483, 8.721], [6.127, 2.892, 8.274], [3.434, 6.524, 5.885], [5.546, 4.569, 12.108], [3.928, 3.719, 7.222], [5.436, 10.142, 5.491], [4.317, 1.161, 7.44], [8.194, 6.815, 6.359], [3.628, 3.622, 5.633], [8.135, 2.38, 6.95], [3.15, 6.369, 12.103], [0.884, 2.815, 6.217], [3.536, 6.479, 7.495], [10.24, 0.938, 9.189], [1.424, 10.497, 6.296], [8.848, 4.271, 8.463], [2.868, 0.084, 5.56], [5.616, 8.594, 6.054], [9.146, 4.057, 11.265], [0.703, 9.109, 5.978], [5.584, 7.073, 11.404], [2.884, 3.64, 11.763], [4.898, 10.176, 9.874], [10.112, 3.799, 6.129], [4.121, 2.719, 9.684], [3.474, 6.198, 9.07], [1.507, 2.741, 7.734], [4.806, 5.384, 9.567], [8.911, 0.883, 15.854], [4.844, 10.35, 11.49], [3.517, 7.638, 9.85], [1.695, 8.877, 17.649], [3.913, 4.269, 15.203], [10.141, 0.636, 21.371], [8.393, 10.019, 21.084], [9.969, 8.571, 18.754], [6.641, 9.697, 22.896], [8.392, 7.296, 20.892], [8.388, 2.046, 20.885], [10.205, 4.676, 17.537], [10.273, 3.4, 18.984], [6.3, 0.65, 19.09], [4.89, 8.55, 22.473], [6.412, 3.274, 15.431], [0.841, 5.1, 12.18], [1.389, 8.552, 22.477], [1.389, 4.773, 21.087], [7.863, 1.567, 13.326], [4.89, 10.02, 21.082], [8.39, 3.297, 22.471], [4.646, 1.219, 17.055], [8.391, 4.771, 21.085], [10.161, 6.055, 19.216], [6.825, 4.872, 17.032], [3.141, 2.005, 22.84], [3.145, 7.256, 22.849], [6.738, 8.33, 18.186], [6.64, 5.885, 21.376], [1.708, 0.829, 16.986], [8.357, 7.356, 18.778], [6.304, 6.066, 15.191], [4.888, 4.772, 21.086], [6.637, 7.257, 22.844], [6.639, 2.005, 22.839], [3.311, 3.486, 18.44], [1.353, 6.045, 17.137], [4.886, 7.297, 20.889], [3.071, 6.353, 19.217], [4.888, 2.046, 20.885], [10.136, 2.003, 22.844], [1.39, 10.021, 21.084], [3.14, 0.636, 21.37], [1.387, 7.299, 20.894], [3.097, 1.043, 19.33], [8.365, 2.684, 14.894], [8.392, 8.549, 22.475], [3.002, 4.76, 16.932], [3.139, 9.698, 22.897], [1.386, 2.048, 20.887], [4.889, 3.297, 22.471], [10.142, 9.696, 22.9], [10.137, 7.254, 22.853], [1.279, 7.285, 18.756], [10.14, 5.887, 21.379], [1.442, 2.223, 18.654], [1.388, 3.299, 22.473], [6.642, 0.634, 21.369], [3.139, 5.887, 21.378], [4.916, 2.223, 18.794], [6.429, 3.447, 18.354], [10.478, 0.74, 18.98], [4.176, 9.312, 15.881], [5.66, 10.003, 17.52], [4.982, 7.11, 18.814], [5.654, 4.618, 14.13], [6.639, 4.445, 22.898], [6.716, 6.03, 19.266], [9.374, 8.906, 16.097], [1.46, 9.549, 14.876], [8.476, 6.065, 17.267], [10.139, 4.444, 22.901], [0.057, 9.99, 17.416], [3.138, 4.445, 22.9], [7.878, 4.358, 13.589], [2.839, 9.93, 18.616], [4.572, 2.286, 15.496], [9.632, 4.769, 13.002], [3.296, 1.171, 14.576], [8.382, 2.767, 19.152], [8.653, 3.704, 16.649], [5.912, 8.011, 15.217], [2.762, 10.428, 15.655], [9.604, 6.404, 13.626], [4.855, 5.722, 17.344], [1.299, 3.522, 16.934], [6.797, 9.691, 15.846], [10.199, 8.16, 14.416], [10.178, 3.54, 14.209], [4.289, 8.91, 18.471], [7.371, 7.778, 10.789]]}, "structure_after_r2SCAN": {"cell_angstrom": [10.5, 10.5, 28.0], "elements": "O Si O O O O Si O O O Si O O Si O O Si Si Si O O Si O O O Si Si O Si O O O Si O O Si Si O O Si O Si O Si O O O O Si Si O O Si O O Si O O Si O O O O O O O Si O O O Si O O O Hf O O O O O Hf O O Hf O O Hf O O O Hf O O O Hf O O O Hf O Hf O O O O O O O O O O O Hf O O Hf Hf Hf O O Hf O O Hf Hf Hf Hf Hf Hf Hf O O O Hf Hf Hf O O O O O O Hf O O Li Li W O Li O Li W O O O O Li O O Li", "tags": "01001000101100110111010010110011010010011000100000010010000101110110111111221222111211221221211221211122211212222211212222212122211111112111121211111111111111111", "positions_angstrom": [[7.891, 5.193, 6.238], [9.02, 10.43, 9.768], [6.822, 0.282, 7.968], [1.609, 0.13, 7.918], [1.894, 1.691, 10.182], [0.536, 1.276, 5.797], [8.693, 3.921, 6.902], [8.406, 7.182, 7.939], [3.954, 9.005, 12.069], [0.491, 7.145, 7.832], [8.742, 4.905, 9.941], [8.003, 1.395, 9.642], [2.058, 3.404, 5.288], [9.74, 7.282, 8.878], [9.753, 6.184, 10.033], [7.286, 9.183, 9.725], [4.563, 2.6, 8.177], [3.958, 7.542, 11.398], [2.251, 5.054, 11.438], [7.3, 5.599, 10.252], [5.439, 8.671, 7.671], [7.844, 0.014, 12.532], [3.94, 5.146, 5.149], [1.858, 6.798, 5.559], [2.26, 5.32, 9.808], [4.308, 0.776, 5.848], [5.787, 5.485, 10.812], [8.353, 9.388, 13.641], [6.03, 9.64, 8.822], [7.02, 7.79, 5.765], [6.277, 10.211, 12.156], [4.011, 1.166, 11.787], [7.302, 1.797, 8.234], [9.733, 8.857, 9.418], [4.41, 7.724, 5.404], [0.564, 7.515, 6.235], [8.321, 9.656, 15.25], [9.622, 7.086, 5.607], [4.414, 2.258, 5.099], [3.207, 2.268, 10.906], [8.968, 10.354, 11.406], [1.221, 1.483, 8.721], [6.127, 2.892, 8.274], [3.434, 6.524, 5.885], [5.571, 4.485, 12.021], [3.928, 3.719, 7.222], [5.436, 10.142, 5.491], [4.317, 1.161, 7.44], [8.194, 6.815, 6.359], [3.628, 3.622, 5.633], [8.135, 2.38, 6.95], [3.1, 6.328, 12.104], [0.884, 2.815, 6.217], [3.536, 6.479, 7.495], [10.235, 0.942, 9.167], [1.424, 10.497, 6.296], [8.848, 4.271, 8.463], [2.868, 0.084, 5.56], [5.616, 8.594, 6.054], [9.105, 4.011, 11.225], [0.703, 9.109, 5.978], [5.541, 7.031, 11.412], [2.909, 3.602, 11.774], [4.874, 10.142, 9.858], [10.112, 3.799, 6.129], [4.122, 2.707, 9.682], [3.467, 6.165, 9.06], [1.507, 2.741, 7.734], [4.825, 5.378, 9.522], [8.901, 0.613, 15.75], [4.812, 10.292, 11.473], [3.483, 7.595, 9.854], [1.701, 8.541, 17.451], [3.944, 3.938, 15.085], [10.178, 0.302, 21.201], [8.43, 9.686, 20.914], [9.991, 8.25, 18.588], [6.678, 9.364, 22.725], [8.429, 6.963, 20.722], [8.426, 1.713, 20.714], [10.249, 4.34, 17.422], [10.364, 3.097, 18.889], [6.343, 0.314, 18.929], [4.927, 8.217, 22.303], [6.461, 3.048, 15.368], [0.818, 4.982, 12.148], [1.427, 8.218, 22.306], [1.426, 4.44, 20.916], [7.856, 1.418, 13.289], [4.927, 9.687, 20.911], [8.427, 2.964, 22.3], [4.685, 0.894, 16.889], [8.428, 4.438, 20.914], [10.201, 5.742, 19.053], [6.835, 4.571, 16.965], [3.179, 1.671, 22.67], [3.182, 6.923, 22.679], [6.759, 8.009, 18.05], [6.678, 5.552, 21.205], [1.728, 0.462, 16.81], [8.391, 7.026, 18.602], [6.252, 5.83, 15.117], [4.925, 4.439, 20.915], [6.674, 6.924, 22.673], [6.676, 1.672, 22.668], [3.332, 3.15, 18.302], [1.389, 5.719, 16.977], [4.924, 6.964, 20.719], [3.098, 6.026, 19.061], [4.925, 1.713, 20.714], [10.174, 1.67, 22.673], [1.427, 9.688, 20.913], [3.177, 0.302, 21.199], [1.424, 6.966, 20.724], [3.125, 0.692, 19.163], [8.415, 2.47, 14.861], [8.429, 8.216, 22.305], [3.023, 4.429, 16.789], [3.176, 9.364, 22.726], [1.424, 1.715, 20.716], [4.926, 2.964, 22.3], [10.179, 9.363, 22.729], [10.175, 6.921, 22.682], [1.32, 6.959, 18.58], [10.177, 5.554, 21.208], [1.486, 1.896, 18.492], [1.426, 2.966, 22.302], [6.679, 0.301, 21.198], [3.176, 5.554, 21.207], [4.933, 1.887, 18.634], [6.413, 3.128, 18.247], [10.478, 0.438, 18.818], [4.172, 8.963, 15.675], [5.684, 9.683, 17.379], [5.004, 6.795, 18.656], [5.696, 4.378, 14.042], [6.676, 4.112, 22.728], [6.757, 5.695, 19.073], [9.386, 8.635, 15.922], [1.457, 9.193, 14.633], [8.528, 5.747, 17.09], [10.177, 4.111, 22.73], [0.057, 9.67, 17.278], [3.175, 4.112, 22.73], [7.878, 4.168, 13.553], [2.855, 9.625, 18.37], [4.578, 1.969, 15.322], [9.615, 4.638, 12.978], [3.279, 0.835, 14.412], [8.474, 2.308, 18.893], [8.657, 3.314, 16.697], [5.816, 7.76, 15.053], [2.746, 10.06, 15.45], [9.554, 6.274, 13.574], [4.854, 5.381, 17.231], [1.323, 3.176, 16.794], [6.806, 9.396, 15.711], [10.294, 7.998, 14.239], [10.188, 3.424, 14.21], [4.288, 8.574, 18.273], [7.325, 7.729, 10.766]]}, "run_times": ["melt and quench of 2 cells with the learned potential PET-MAD, 64 runs (161 atoms): 2,930 to 5,419 s each on 4 vCPUs (AMD EPYC, Intel Xeon).", "r²SCAN relaxation, 127 runs (161 atoms): 95 to 744 s each on 16 vCPUs (AMD EPYC, Intel Xeon).", "HSE06 single point, 4 runs (161 atoms): 447 to 603 s each on 16 vCPUs (AMD EPYC, Intel Xeon)."]}